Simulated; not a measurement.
{"formula": "CsCdPdF6", "space_group": "Imma", "property": "magnetic ground state among collinear orders", "method": {"name": "r²SCAN", "program": "dft", "known_error": "On insulators without a U in our tests, it told rightly whether a magnet has a net moment or is an antiferromagnet in 124 of 135, missed measured ordered moments by 0.4 μB on average, and gave an order to 9 of 22 that really have none. Its competing phases and elements may have used any of our builds. Put on one zero, their energies agreed within 0.13 meV per atom in nine of ten, but about one magnetic run in fifty ended in another state."}, "notes": ["The moments are spins alone, and a site's is that within a sphere whose radius is about 0.4 of its atom's shortest bond."], "caution": "Some of these results are doubtful; see the notes after them.", "values": {"magnetic_order": "antiferromagnetic", "kind_of_order_is_decided_in_this_method": true, "net_moment_μB_per_formula_unit": 0.0, "site_moments_μB": {"Pd": [0.44, -0.44]}, "list_of_orders": [{"order": "the ground state's order (spins opposed in all of the Pd–Pd pairs at 4.14 Å and none at 6.40 Å)", "energy_meV_per_magnetic_atom": -76}, {"order": "spins opposed in all of the Pd–Pd pairs at 4.14 Å and half at 6.40 Å", "energy_meV_per_magnetic_atom": -76}, {"order": "spins opposed in all of the Pd–Pd pairs at 4.14 Å and all at 6.40 Å", "energy_meV_per_magnetic_atom": -76}, {"order": "spins opposed in none of the Pd–Pd pairs at 4.14 Å and all at 6.40 Å (0.2 μB on Pd)", "energy_meV_per_magnetic_atom": -22}, {"order": "no moments", "energy_meV_per_magnetic_atom": 0}]}, "structure": {"cell": {"a": 7.574, "b": 8.271, "c": 10.358}, "sites": [["Cs", "4e", 0, 0.25, 0.6452], ["Cd", "4c", 0.25, 0.25, 0.25], ["Pd", "4a", 0, 0, 0], ["F", "4e", 0, 0.25, 0.3494], ["F", "4e", 0, 0.25, 0.9642], ["F", "16j", 0.1839, 0.0263, 0.1313]], "relaxed_in": "r²SCAN", "starting_structure": "a calculated one from the Alexandria database"}, "ground_state": {"method": "r²SCAN", "program": "dft", "energy_above_hull_meV_per_atom": 43}, "notes_on_the_results": {"notes": ["By their coarse meshes of k-points, the list's energies can be several meV off.", "Spins are opposed in all of the Pd–Pd pairs at 4.14 Å. The spins form alternating (010) layers, 4.1 Å apart. The pairs that F bridges at over 140° are Pd–F–Pd at 4.14 Å (160°), all opposed.", "This is the lowest state found from nine collinear starts. The list's distances and energies, per Pd, are from rougher runs with fewer k-points, on the structure relaxed from parallel spins. With the full k-points, and relaxed only where that promised a gain, this state lies 56 meV per Pd below parallel spins. The list leaves out further states, from −22 up. In the list, the state at 0 is a metal.", "Without a U, the gap in r²SCAN of a compound with moments on an open d shell can be several times too narrow."]}}